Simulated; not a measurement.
{"formula": "Li3Mg5PbSb3", "space_group": "R3m", "property": "band gap", "method": {"name": "HSE06, without phonons or spin–orbit coupling, but for the values that name the coupling", "program": "dft", "known_error": "In our tests on 56 compounds of Tl, Pb or Bi, HSE06 without spin–orbit coupling missed the measured gap by 0.5 eV on average, and was usually too wide."}, "notes": ["The change that spin–orbit coupling makes to the gap is from HSE06 made self-consistent with it.", "The gap with the coupling is the one to compare with measurement.", "In our tests on 16 gaps under 4 eV, HSE06 with the coupling was 0.2 eV narrower than measured on average, and it can be 1 eV narrower in an ionic crystal.", "Coordinates of k are in the reciprocal axes of the conventional cell."], "structure": {"cell": {"a": 4.716, "c": 46.178}, "sites": [["Li", "3a", 0, 0, 0], ["Li", "3a", 0, 0, 0.2507], ["Li", "3a", 0, 0, 0.5014], ["Mg", "3a", 0, 0, 0.1259], ["Mg", "3a", 0, 0, 0.3743], ["Mg", "3a", 0, 0, 0.6255], ["Mg", "3a", 0, 0, 0.7499], ["Mg", "3a", 0, 0, 0.8766], ["Pb", "3a", 0, 0, 0.0628], ["Sb", "3a", 0, 0, 0.3121], ["Sb", "3a", 0, 0, 0.563], ["Sb", "3a", 0, 0, 0.8142]], "relaxed_in": "r²SCAN+rVV10", "starting_structure": "a calculated one, made by putting other elements into a structure from the Materials Project or the Crystallography Open Database and relaxing it with the learned potential PET-OMat"}, "values": {"band_gap_eV": 0.7, "gap_type": "indirect", "valence_top_at": "Γ", "conduction_bottom_at": "zone-boundary point k = (0, 0.5, 1)", "least_direct_gap_eV": 1.33, "least_direct_gap_at": "Γ", "band_gap_with_spin_orbit_eV": 0.23, "least_direct_gap_with_spin_orbit_eV": 0.87}, "ground_state": {"method": "r²SCAN+rVV10", "program": "dft", "energy_above_hull_meV_per_atom": 8, "band_gap_eV": 0.57, "band_gap_with_spin_orbit_eV": 0.13, "magnetic_order": "none"}, "run_times": {"this_property": ["HSE06 single point with band energies (12 atoms, 64 k-points, bands at 2 k-points): 21 s on 16 vCPUs (AMD EPYC).", "HSE06 single point (12 atoms, 16 k-points): 9 s on 16 vCPUs (Intel Xeon).", "HSE06+SOC single point (12 atoms, 16 k-points): 31 s on 16 vCPUs (AMD EPYC).", "Together these used 16 vCPU-minutes."]}}